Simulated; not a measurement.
{"formula": "CrMn2Rh", "space_group": "P4/mmm", "property": "optical response and colour of a metal", "method": {"name": "r²SCAN", "program": "dft", "known_error": "In our tests on 21 metals, its reflectance near 633 nm missed the measured one by 4 percentage points in the median, but by 19 to 28 in copper, TiN and AuAl₂, and in an earlier test by 38 in VN."}, "notes": ["The spectrum is that of independent particles, without local fields or spin–orbit coupling. The free electrons' damping isn't calculated, but taken as 0.1 eV. The transitions between bands are smeared by 0.1 eV, and their lifetimes, which would smooth peaks and dips, are left out.", "A reflectance is a flat surface's at normal incidence, and the colour is that of its mirror reflection in daylight. They and ε are means over polarisations. The film is free-standing and has that mean ε, and the sunlight is AM1.5G. The sphere is far smaller than the wavelength, and a value for a range is a mean over photon energy. The dip is the lowest clear local minimum from 390 to 750 nm, and its place is only rough.", "These are the figures of the magnetic order that is given, and can change much with that order. The plasma energy and colour can be far off if the moments are false.", "The lowest plasmon is taken as the first energy at which ε₁ rises through zero with an ε₂ under 2, or under 5 if that zero is sharp. The strongest peak of energy loss can lie far higher. Over 8 eV ε₁ often grazes zero, so the plasmon can be many eV wide, and another zero could have counted. Its energy hasn't been tested against measurement.", "The remaining notes are on the crystal's structure and ground state.", "r²SCAN puts the magnetic metals Cr, Fe and Co too low in energy beside many of their compounds, so one that has been made can seem unstable, most of all where that element is among its competing phases.", "r²SCAN can give a metal moments that are too large, or that the real one lacks, and can choose the wrong order.", "r²SCAN's large moments on Mn made several metals' volumes over 5% too large in our tests."], "values": {"unscreened_plasma_energy_of_free_electrons_eV": 3.85, "least_unscreened_plasma_energy_over_polarisations_eV": 3.38, "polarisation_of_plasmon_and_onset": "along c", "lowest_plasmon_eV": 10.61, "interband_onset_eV": null, "reflectance_percent": {"450 nm": 48, "550 nm": 48, "633 nm": 48, "650 nm": 49}, "permittivity_at_633_nm": {"ε1": 3.0, "ε2": 17}, "dip_in_reflectance": {"wavelength_nm": 480, "reflectance_percent": 45}, "interband_ε2": {"0.5 eV": 24, "0.75 eV": 30, "1 eV": 38, "1.25 eV": 35, "1.5 eV": 26, "2 eV": 16, "3 eV": 17, "5 eV": 11}, "colour_CIELAB": {"L*": 74, "a*": 1, "b*": -1, "C*": 1}, "sunlight_absorbed_by_an_opaque_piece_percent": 46, "daylight_through_a_10_nm_film_percent": 26, "width_of_hyperbolic_range_eV": 0.0, "absorption_of_a_small_sphere_in_water_um2_per_um3": {"400 to 700 nm": 12, "700 to 1350 nm": 4.9}, "mean_interband_ε2_from_800_to_2500_nm": 31}, "structure": {"cell": {"a": 4.169, "c": 3.237}, "sites": [["Cr", "1a", 0, 0, 0], ["Mn", "2e", 0, 0.5, 0.5], ["Rh", "1c", 0.5, 0.5, 0]], "relaxed_in": "r²SCAN", "starting_structure": "a calculated one from the Alexandria database"}, "ground_state": {"method": "r²SCAN", "program": "dft", "energy_above_hull_meV_per_atom": 7, "magnetic_order": "ferrimagnetic"}, "notes_on_the_results": {"notes": ["The free electrons' plasma energy is 3.85 eV (3.4 across c and 4.7 along c). The plasmon is given for light polarised along c, where the crystal conducts best. That polarisation's ε₁ first rises through zero at 0.90 eV, but with an ε₂ of 36 that is too damped to count as a plasmon. The lowest zero that is sharp, or has little loss, is the plasmon at 10.61 eV.", "Up to 8 eV, the mean ε₂ of the transitions between bands has a local peak of 40 at 1.1 eV. For light polarised along c, the ε₂ of the transitions between bands is already over 1 at 0.3 eV, the lowest energy that is looked at, so no onset is given. A clear window, in which it stays under 1 just above the plasmon, is looked for only where the plasmon lies under 5 eV.", "At 633 nm, depending on the polarisation, it reflects 49% across c and 45% along c, a contrast of 4 points.", "The absorption of a small sphere of it in water has no strong, clear peak between 0.5 and 5 eV, but rises to 46 μm² per μm³ by 5 eV. The sphere's plasmon needs ε₁ near −3.5 and a small ε₂.", "From 1.12 eV to 1.93 eV, ε₁ is negative for one polarisation and positive for another, and that is the widest of several such stretches. But to count as hyperbolic it has to be larger in size than ε₂ in both, and no such range is 0.05 eV wide. Within that stretch it comes nearest at 1.84 eV, where ε is 2.8 + 20i across c and −2.0 + 15i along c.", "The remaining notes are on the crystal's structure and ground state.", "The crystal lies 7 meV per atom above another structure of this formula, one built by analogy with a form of CrMn₂Co, in space group Fm-3m."]}, "run_times": {"this_property": ["r²SCAN single point with independent-particle optics (4 atoms, 3,718 k-points, 1,859-point k-mesh for the optics, 74 bands, k·p interpolation between the k-points, spin-polarised): 1.7 min on 4 vCPUs (AMD EPYC)."]}}